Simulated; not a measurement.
{"formula": "HfTiO4", "space_group": "P2/c", "property": "band gap", "method": {"name": "HSE06, without phonons or spin–orbit coupling, but for the values that name the coupling", "program": "dft", "known_error": "In our tests on 35 oxides of early transition metals to which it gave over 4 eV, HSE06's gap was always wider than the measured one, mostly an edge of absorption, by 1.0 eV on average."}, "notes": ["HSE06's band edges were sought on its k-mesh, at points where the ground state's bands lie at or near their edges, and where its own levels pointed to a narrower gap. So a place that symmetry doesn't fix is usually taken from those bands, and is only rough.", "The change that spin–orbit coupling makes to the gap is from HSE06 made self-consistent with it.", "Coordinates of k are in the reciprocal axes of the conventional cell."], "values": {"band_gap_eV": 4.83, "gap_type": "indirect", "valence_top_at": "Γ", "conduction_bottom_at": "near k = (0.4, 0.5, 0.4)", "least_direct_gap_eV": 5.09, "least_direct_gap_at": "Γ", "band_gap_with_spin_orbit_eV": 4.81, "least_direct_gap_with_spin_orbit_eV": 5.07}, "measured": ["Measured on HfTiO4 (orthorhombic, Pbcn): optical gap 3.42 eV (film, annealed, indirect allowed transition, XPS Hf:Ti 0.38:0.62, optical absorption).", "Measured on HfTiO4 (orthorhombic, Pbcn): optical gap 3.42 eV (film, as deposited, indirect allowed transition, XPS Hf:Ti 0.48:0.52, optical absorption)."], "structure": {"cell": {"a": 4.884, "b": 5.162, "c": 5.021, "beta": 97.01}, "sites": [["Hf", "2e", 0, 0.2369, 0.25], ["Ti", "2f", 0.5, 0.697, 0.25], ["O", "4g", 0.2377, 0.0763, 0.5902], ["O", "4g", 0.2544, 0.4356, 0.9942]], "relaxed_in": "r²SCAN", "starting_structure": "a calculated one from the Alexandria database"}, "ground_state": {"method": "r²SCAN", "program": "dft", "energy_above_hull_meV_per_atom": 17, "band_gap_eV": 3.54, "band_gap_with_spin_orbit_eV": 3.53, "magnetic_order": "none"}, "run_times": {"this_property": ["HSE06 single point with band energies, 2 runs (12 atoms): 20 s (36 k-points, bands at 2 k-points) and 22 s (40 k-points, bands at 5 k-points) on 16 vCPUs (AMD EPYC).", "HSE06+SOC single point with band energies (12 atoms, 36 k-points, bands at 2 k-points): 90 s on 16 vCPUs (AMD EPYC).", "Together these used 35 vCPU-minutes."]}}